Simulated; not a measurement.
{"formula": "Ca4NiGa3", "space_group": "Pmm2", "property": "orbital make-up of the electronic states", "method": {"name": "r²SCAN, with Löwdin's projections of the states", "program": "our DFT code", "known_error": "In our tests on 61 crystals, our DFT code and VASP agreed within 0.05 eV on a centre and 1 point on a share nine times in ten, but another choice of orbitals often changes a share by 10 to 60% of itself, and typically moves a centre by 0.1 eV, or by 0.3 for an early metal's d and 0.7 for a metal's p."}, "notes": ["Our DFT code projects the states on free atoms' orbitals, made orthogonal by Löwdin's method, and our own script averages over energy, so counts and shares are approximate.", "A shell's centre is the mean energy of the middle 80% of its filled states, over all its element's atoms, and its marks are the means around their 10% and 90% points. Its count includes its share of the bonds, so a formally empty shell has one too.", "Energies are from the Fermi level, and states are counted down to −12 eV, or −17 for Ga 4s and Ga 4p. A shell may have gaps between its marks, so its centre is a mean and needn't be a level. Weight in a distant band can pull a mark far out, and the centre too.", "Densities of states are of both spins, and are converged to about 5%, except beside narrow peaks and in dips. Those at the Fermi level are averaged over about 0.1 eV, so beside a steep edge they take in its tail.", "The rest of the states lies in shells that aren't named, such as most elements' outer s, or in no orbital, as between the atoms. Most metals' empty p shells aren't projected on, so their neighbours' counts and shares take in part of that weight.", "The empty d shell of Ca is projected on for the shares, and not for the counts.", "The d shell of Ca is wide enough to take in part of the neighbours' states, so its weight at the Fermi level can be too high."], "structure": {"cell": {"a": 4.229, "b": 4.269, "c": 11.14}, "sites": [["Ca", "1a", 0, 0, 0], ["Ca", "1b", 0, 0.5, 0.2933], ["Ca", "1c", 0.5, 0, 0.5121], ["Ca", "1d", 0.5, 0.5, 0.7913], ["Ni", "1a", 0, 0, 0.6921], ["Ga", "1b", 0, 0.5, 0.5974], ["Ga", "1c", 0.5, 0, 0.2162], ["Ga", "1d", 0.5, 0.5, 0.0793]], "relaxed_in": "r²SCAN", "starting_structure": "a calculated one from the Alexandria database"}, "values": {"filled_shells": {"Ni 3d": {"electrons_per_atom": 9.1, "centre_eV": -1.57, "lower_mark_eV": -2.2, "upper_mark_eV": -1.0}, "Ga 4s": {"electrons_per_atom": 1.5, "centre_eV": -6.04, "lower_mark_eV": -7.8, "upper_mark_eV": -2.5}, "Ga 4p": {"electrons_per_atom": 2.9, "centre_eV": -1.69, "lower_mark_eV": -4.5, "upper_mark_eV": -0.3}}, "states_at_the_fermi_level_per_eV_per_atom": 0.57, "mean_states_per_eV_per_atom_in_ranges_from_the_fermi_level": {"−1.5 to 0 eV": 0.88, "−0.3 to 0 eV": 0.62, "0 to 0.3 eV": 0.56, "0 to 1.5 eV": 0.65}, "shares_at_the_fermi_level_percent": {"Ga 4p": 44, "Ca 3d": 30, "Ni 3d": 10, "Ga 4s": 2, "the rest": 14}, "states_at_the_fermi_level_per_eV_per_atom_of_its_element": {"Ca 3d": 0.34, "Ni 3d": 0.47, "Ga 4s": 0.028, "Ga 4p": 0.67}}, "ground_state": {"method": "r²SCAN", "program": "our DFT code", "energy_above_hull_meV_per_atom": 49, "magnetic_order": "none"}, "notes_on_the_results": {"notes": ["Within 1.5 eV of the Fermi level the density of states, per eV and atom and averaged over about 0.1 eV, is highest (1.98) at −1.45 eV. It stays above half of that from −2.03 to −1.18 eV, which reaches beyond those 1.5 eV. Within 1.5 eV of the Fermi level it is lowest (0.55) at +0.15 eV."]}, "run_times": {"this_property": ["Our DFT code, r²SCAN single point with density of states, 2 runs (8 atoms, 288 k-points, 1,440-point k-mesh for the density of states): 43 to 53 s each on 16 vCPUs (AMD EPYC).", "Of these, the runs added for the analysis of the shells (methods run: r²SCAN) used 14 vCPU-minutes.", "Of these, the runs added for the analysis of the Fermi level (methods run: r²SCAN) used 11 vCPU-minutes.", "A calculation may also rest on runs that weren't added for it."]}}